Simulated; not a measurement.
{"formula": "Na5USe5", "space_group": "C2/m", "property": "relaxed structure and formation energy", "method": {"name": "r²SCAN+rVV10", "program": "dft", "known_error": "On compounds of Pa to Cm in our tests, with or without rVV10, it missed over 50 measured formation enthalpies by 0.07 to 0.08 eV per atom and 147 volumes by 2.2% on average. Its competing phases and elements may have used any of our builds. Put on one zero, their energies agreed within 0.13 meV per atom in nine of ten, but about one magnetic run in fifty ended in another state."}, "notes": ["A learned potential took the relaxation's first steps, and DFT finished it. No distortion of lower symmetry was looked for, except any that an order of spins or orbitals brings, so the crystal may be unstable against one.", "The values with spin–orbit coupling rest on a further run, with no atom moved and the spins started along c. All the others leave it out. With Pa to Cm we haven't tested the coupling's effect on the formation energy against measurement, and it can differ much between functionals and between programs.", "The hull is built from a list of measured and predicted phases of these elements, in the same method. Most of those were relaxed by a learned potential and then loosely by DFT, which in a few left the potential's cell as it was.", "In our tests the cohesive energies of Th to Cm missed by up to 1 eV per atom.", "A label such as Na1 counts that element's sites, in the structure's order.", "The formation energy is relative to bcc Na, α-U and trigonal Se.", "Our list of phases has no other structure of this formula, so none was compared.", "A partly filled 5f shell has several states in r²SCAN, and a calculation can end in one that is up to 0.1 eV per atom above the lowest, with another gap and another ranking of the magnetic orders.", "The moments on uranium are the spins alone, without the orbital moment, which opposes the spin and is usually as large or larger. The real moments on uranium, and their order, may be quite different, or they may vanish.", "Uranium has no stable isotope, so this crystal is radioactive.", "Its gap is called direct or indirect in the zone of the magnetic cell, which is twice as large as the crystal's primitive cell and folds its bands. r²SCAN puts the filled 5f levels of uranium too high and the empty ones too low, so the real gap may be much wider than r²SCAN's.", "With spin–orbit coupling a gap in r²SCAN+rVV10 is usually too narrow, so it needn't be nearer the real one than the gap without.", "r²SCAN+rVV10 can choose the wrong magnetic order, or give one to a crystal that really has none."], "caution": "Some of these results are doubtful; see the notes after them.", "structure": {"cell": {"a": 13.606, "b": 5.685, "c": 8.162, "beta": 108.36}, "sites": [["Na", "2a", 0, 0, 0], ["Na", "4i", 0.3086, 0, 0.1747], ["Na", "4i", 0.3181, 0, 0.6423], ["U", "2c", 0, 0, 0.5], ["Se", "2d", 0, 0.5, 0.5], ["Se", "4i", 0.1442, 0, 0.3312], ["Se", "4i", 0.1542, 0, 0.8146]], "relaxed_in": "r²SCAN+rVV10", "before_relaxation": {"source": "a calculated one from the Open Quantum Materials Database", "space_group": "C2/m", "cell": {"a": 13.794, "b": 5.685, "c": 8.217, "beta": 108.24}, "sites": [["Na", "2a", 0, 0, 0], ["Na", "4i", 0.3064, 0, 0.1756], ["Na", "4i", 0.3161, 0, 0.6382], ["U", "2c", 0, 0, 0.5], ["Se", "2d", 0, 0.5, 0.5], ["Se", "4i", 0.1422, 0, 0.3297], ["Se", "4i", 0.1529, 0, 0.8125]]}}, "values": {"formation_energy_eV_per_atom": -1.348, "energy_above_hull_meV_per_atom": 30, "cohesive_energy_eV_per_atom": 3.64, "band_gap_eV": 1.29, "gap_is_direct": false, "least_direct_gap_eV": 1.33, "density_g_per_cm3": 4.14, "volume_Å3_per_atom": 27.24, "magnetic_order": "antiferromagnetic", "kind_of_order_is_decided_in_this_method": true, "net_moment_μB_per_formula_unit": 0.0, "formation_energy_with_spin_orbit_eV_per_atom": -1.356, "band_gap_with_spin_orbit_eV": 1.06, "dimensions_of_bonding": 3, "is_polar": false, "nearest_neighbours_Å": {"U–Se": 2.73, "Na–Se": 2.8}, "neighbours": {"Na1": "4 Se (2 at 2.80 and 2 at 2.95 Å) [NaSe₄ square, angles 84 to 96°]", "Na2 and Na3": "5 Se at 2.87 to 3.08 Å [distorted NaSe₅ square pyramid]", "U": "6 Se (2 at 2.73, 2 at 2.76 and 2 at 2.84 Å) [USe₆ octahedron]", "Se1": "2 U at 2.84 Å and 4 Na (2 at 3.05 and 2 at 3.08 Å)", "Se2 and Se3": "1 U at 2.73 to 2.76 Å and 5 Na at 2.80 to 3.03 Å"}, "shortest_distances_of_other_pairs_Å": {"Na–Na": 3.77}, "lowest_mixture_of_other_formulas": [{"formula": "Na3USe4", "space_group": "P2/c", "share_of_atoms": 0.727, "formation_energy_eV_per_atom": -1.425, "structure_is_from": "Alexandria"}, {"formula": "Na2Se", "space_group": "Fm-3m", "share_of_atoms": 0.273, "formation_energy_eV_per_atom": -1.253, "structure_is_from": "the Materials Project"}], "energy_above_that_mixture_meV_per_atom": 30}, "notes_on_the_results": {"notes": ["Through its 4 Se, Na1 shares edges with 2 Na and 2 U, and corners with 12 Na (Na–Se–Na 97 to 177°). Through its 5 Se, Na2 shares edges with 6 Na and 2 U, and corners with 7 Na (Na–Se–Na 94 to 180°) and 2 U. Through its 5 Se, Na3 shares edges with 5 Na and 3 U, and corners with 9 Na (Na–Se–Na 94 to 180°). Through its 6 Se, U shares edges with 12 Na, and corners with 4 Na and 2 U (U–Se–U 180°).", "The relaxed crystal is itself among the listed phases, one from OQMD.", "Its band edges weren't searched for again with spin–orbit coupling, so its gap with that may be too wide."]}, "run_times": {"relaxation_and_ground_state": ["The learned potential PET-OMat, first guess at the structure, which DFT may not use (11 atoms): 12 s on 4 vCPUs (AMD EPYC).", "r²SCAN+rVV10 single point, 6 runs (11 atoms): from 10 s (30 k-points, light settings) to 24 s (36 k-points, spin-polarised) on 4 vCPUs (Intel Xeon), summing to 1.7 min.", "r²SCAN+rVV10 single point, 8 runs (spin-polarised): from 5 s (22 atoms, 15 k-points, light settings) to 37 s (22 atoms, 90 k-points) on 16 vCPUs, summing to 2.3 min.", "r²SCAN+rVV10 relaxation (11 atoms, 36 k-points, spin-polarised, 7 steps): 1.8 min on 16 vCPUs (Intel Xeon).", "r²SCAN+rVV10 single point with band energies, 3 runs (22 atoms, spin-polarised): from 11 s (12 k-points, bands at 12 k-points) to 3.7 min (90 k-points, bands at 108 k-points) on 16 vCPUs, summing to 4.9 min.", "r²SCAN+rVV10+SOC single point with band energies (22 atoms, 12 k-points, bands at 12 k-points): 66 s on 16 vCPUs (Intel Xeon).", "Together these used 2.8 vCPU-hours."]}}